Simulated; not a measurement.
{"formula": "Cs3Zn2PaO6", "space_group": "P-3m1", "property": "lattice thermal conductivity", "of": {"temperature_K": 300}, "method": {"name": "harmonic phonons by finite displacements in r²SCAN", "program": "Our DFT code for the forces and phonopy 4.13 for the interpolation, with our own scripts for the force constants and sums", "known_error": "In our tests of r²SCAN, 11 of 136 crystals with a measured structure had an imaginary mode, and in 7 crystals whose lowest mode was at 20i to 73i cm⁻¹, VASP's lay within 9 cm⁻¹ of it."}, "notes": ["The vibrations are calculated without spin–orbit coupling, which can shift them with such heavy atoms.", "The remaining notes are on the crystal's structure and ground state.", "Few compounds of Pa have been made, so a missing competing phase is likelier than usual.", "Where empty 5f levels set the gap, that in r²SCAN can be far narrower than a hybrid functional's, and we haven't tested it against measurement."], "caution": "Some of these results are doubtful; see the notes after them.", "values": {"conductivity_W_per_m_K": null}, "structure": {"cell": {"a": 6.248, "c": 7.68}, "sites": [["Cs", "1a", 0, 0, 0], ["Cs", "2d", "1/3", "2/3", 0.2514], ["Zn", "2d", "1/3", "2/3", 0.6777], ["Pa", "1b", 0, 0, 0.5], ["O", "6i", 0.161, 0.839, 0.6728]], "relaxed_in": "r²SCAN", "starting_structure": "a calculated one from the Alexandria database"}, "ground_state": {"method": "r²SCAN", "program": "our DFT code", "energy_above_hull_meV_per_atom": 4, "magnetic_order": "none"}, "notes_on_the_results": {"notes": ["No conductivity was calculated, since the Boltzmann equation needs every phonon to be real.", "There are imaginary modes at 2 of the 4 wavevectors that were calculated. The lowest calculated mode is 16i cm⁻¹ at A. It has 67% of its kinetic energy on Cs, 20% on O and 13% on Zn, and moves the atoms mostly perpendicular to c. Cs moves furthest. So the crystal would probably distort at 0 K, unless zero-point motion prevents it. Heat can make such a structure stable, which harmonic phonons can't show."]}, "run_times": {"this_property": ["Our DFT code, r²SCAN single point, 13 runs (12 atoms, 72 k-points): 16 to 43 s each on 4 vCPUs (Intel Xeon), summing to 8.2 min.", "Our DFT code, r²SCAN single point, 29 runs (24 atoms, 36 k-points): 10 to 41 s each on 16 vCPUs, summing to 11 min.", "Our DFT code, r²SCAN DFPT permittivity and Born charges with their ground state (12 atoms, 72 k-points, 72-point k-mesh for the field's response in a reduced basis, 256-point k-mesh for the sum of the electric susceptibility): 2.4 min on 16 vCPUs (Intel Xeon).", "phonopy, phonon spectrum and thermal properties from given force constants (12 atoms): 6 s on 4 vCPUs (Intel Xeon).", "phonopy, phonon density of states from given force constants (12 atoms): 3 s on 4 vCPUs (Intel Xeon).", "Together these used 4.1 vCPU-hours."]}}